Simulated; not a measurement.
{"what": "The least recoil energy that knocks Hf(NH₃) off a surface, as in sputtering and in the ion step of plasma atomic layer etching", "surface": "aminated monoclinic HfO₂(001), with 3.8 bridging NH₂ and 3.8 bridging OH per nm², then modified (added HF: 1 in the cell, or 0.9 per nm²)", "kick": "It's given to the group Hf(NH₃), led by its Hf, along the outward normal. All its atoms get the same velocity, whereas a real collision usually hits one. Of a recoil of the Hf alone, only 91% would be the motion of the group as a whole, so its threshold could be quite different.", "series": "Other records change the material, its ending, the modifier, its coverage, the kicked atoms or the angle.", "method": "Born–Oppenheimer molecular dynamics in plane-wave PAW DFT, with r²SCAN in VASP, a cutoff of 400 eV and no dipole correction. It has Γ alone, Gaussian smearing of 0.08 eV, whose free energy it follows, and the PAW files F, H, Hf_pv, N and O.", "search": "The kicked atoms are given one common velocity, and the rest start still, at 0 K. Velocity Verlet moves them on VASP's forces, with no thermostat and a time step that keeps each move under about 0.1 Å. As bonds stretch, the electrons are solved again from spin-polarised starts, and a lower state is taken. A trial near the threshold then goes back to about where that state became the lower. The energy that it still gains is added to the outward motion of the kicked atoms and their ligands. A trial ends once the leading atom has turned back, or has come clear, with whatever it carries, by 2.5 Å more than the covalent radii's sum and at least 4 Å, or by 0.8 Å less once it's over the whole slab and pulled by under 0.2 eV/Å. One that does neither in 1.6 ps or 700 steps, or that nears the slab's next image, counts as not leaving. One that is clear counts as leaving if it has energy to spare. That is its kinetic energy along the normal, less the binding that remains and the numerical drift of the total energy, of which a hot molecule, or one with atoms that weren't kicked, is charged only its rise's share. The binding comes from the slab and the fragment calculated apart, each neutral and as it stands. Kicks are tried until one that takes it off and one that doesn't lie within 6%. That assumes that a stronger kick never does less, which can fail where the atom runs into others or can take them with it. Where that seemed likely, a weaker kick was tried too.", "limits": "This is one site and one direction, and counts only the first flight. What leaves is taken to be neutral, and the electrons stay in their lowest state that was found. Their total spin is free to change, which a real flight may be too quick for, and would then cost more. There are no vibrations, which would spread the threshold, and no spin–orbit coupling, which would lower it for a heavy open-shell atom. It isn't the ion energy at which sputtering begins, since an ion passes on only part of its energy, and that has to be turned outwards.", "check_against_measurements": "Three thresholds in r²SCAN were checked against electron-beam damage. A threshold's largest part is the energy to free an atom, which was checked by 24 elements' cohesive energies, without zero-point or spin–orbit terms. In r²SCAN those are a mean of 0.36 eV (6%) off, and the differences between elements 0.51 eV (25%), of which 94% have the right sign. The three thresholds meet the marks that were set beforehand, and those differences miss theirs, of 20%. Neither check has a surface of this sort, so it's unchecked.", "slab": "Hf₃₂FH₂₅N₈O₆₄, over 106 Å². The slab was cut from the bulk crystal, with 4 trilayers, of which the lowest is held. NH₃ was split on it, at places that were sought with the learned potential PET-MAD and ranked in r²SCAN+rVV10. Its back has the same ending, which is held too. The modified layer is the lowest, in r²SCAN+rVV10 in our DFT code, of those that learned potentials proposed after 4,791 trial structures. A plasma leaves a layer that is less ordered, and often thicker. A search found a rearranged form of the unmodified surface that r²SCAN+rVV10 puts 0.52 eV a cell lower, which wasn't used. Its lattice is r²SCAN+rVV10's, from our DFT code. Its free atoms were relaxed in r²SCAN in VASP, to a largest force of 0.04 eV/Å.", "threshold_in_r²SCAN": {"eV": 18.9, "between_eV": [18.6, 19.27], "found": "as the middle of those two kicks, to within 1.8%", "the_Hf_leaves_just_above_it_as": "HfFO(OH)"}, "the_kicked_atoms": {"about": "In r²SCAN, before the kick. Bonds are judged by distance, up to 1.25 times the covalent radii's sum, but none is counted between a compound's cations, and only one for an H on a non-metal. Bader's charges scatter by about 0.1 e between like atoms.", "kicked_mass_Da": 195.5, "depth_of_the_Hf_under_the_highest_atom_Å": 2.72, "bonds_to_the_rest_Å": {"Hf–O": [2.0, 2.03, 2.1, 2.21, 2.36], "Hf–F": [2.12]}, "bonds_within_the_group_Å": {"Hf–N": [2.36], "N–H": [1.02, 1.02, 1.02]}, "in_the_way": "Going straight, a kicked Hf would pass 1.80 Å from F 82. They're 2.12 Å apart at rest, and their covalent radii sum to 2.32. That atom is carried off too.", "Bader_charges_e": {"the_kicked_Hf": 2.65, "the_whole_group": 2.72, "mean_of_the_atoms_that_hold_it": {"F": -0.77, "O": -1.32}}, "the_slab's_gap_on_these_k_points_eV": 4.37}, "frozen_removal_energy": {"about": "The energy to take the kicked atoms far away with every atom frozen, theirs and the slab's, as single points on the r²SCAN structure. The slab and the free atoms are each neutral, and each the lowest that a few starting spins led to. The other methods start from r²SCAN's electronic states, and only rVV10 has long-range dispersion. Nothing relaxes, so it's more than a desorption energy.", "eV": {"r²SCAN": 24.87, "r²SCAN+rVV10": 25.34, "PBEsol": 24.67, "RPBE": 22.14, "HSE06": 24.79}, "the_methods": "agree that it costs energy", "spread_eV": 3.2, "spread_%_of_r²SCAN's": 12.9, "moments_in_r²SCAN_μB": {"free Hf(NH₃)": 2, "the slab that is left": 3.99}}, "trials_in_r²SCAN": [{"kick_eV": 15.81, "outcome": "the Hf turned back", "kicked_atoms_that_the_Hf_left_behind": ["NH₃"], "after_fs": 360, "steps_calculated": 241, "highest_rise_of_the_group's_centre_Å": 3.8, "drift_of_the_total_energy_%_of_the_kick": 5.6}, {"kick_eV": 17.63, "outcome": "the Hf turned back", "kicked_atoms_that_the_Hf_left_behind": ["NH₃"], "after_fs": 567, "steps_calculated": 381, "highest_rise_of_the_group's_centre_Å": 5.12, "drift_of_the_total_energy_%_of_the_kick": 7.2}, {"kick_eV": 18.6, "outcome": "the Hf turned back", "kicked_atoms_that_the_Hf_left_behind": ["NH₃"], "after_fs": 575, "steps_calculated": 400, "highest_rise_of_the_group's_centre_Å": 5.24, "drift_of_the_total_energy_%_of_the_kick": 6.9}, {"kick_eV": 19.27, "outcome": "HfFO(OH) leaves", "kicked_atoms_that_the_Hf_left_behind": ["NH₃"], "after_fs": 450, "steps_calculated": 308, "highest_rise_of_the_group's_centre_Å": 7.29, "binding_that_remains_eV": 0.22, "spare_eV": 0.44, "drift_of_the_total_energy_%_of_the_kick": 6.1}, {"kick_eV": 21.07, "outcome": "HfFO(NH₃)(OH) leaves", "after_fs": 249, "steps_calculated": 168, "highest_rise_of_the_group's_centre_Å": 6.26, "kinetic_energy_along_the_normal_eV": 5.05, "binding_that_remains_eV": 0.17, "spare_eV": 4.62, "drift_of_the_total_energy_%_of_the_kick": 3.0}, {"kick_eV": 35.12, "outcome": "HfFO(NH₃)(OH) leaves", "after_fs": 127, "steps_calculated": 104, "highest_rise_of_the_group's_centre_Å": 5.44, "kinetic_energy_along_the_normal_eV": 20.29, "binding_that_remains_eV": 0.13, "spare_eV": 19.87, "drift_of_the_total_energy_%_of_the_kick": 1.4}], "the_slowest_flight_that_left": {"about": "In r²SCAN, after the kick of 19.27 eV. The rise, the kinetic energy and the pull are along the normal, for the centre of mass of the kicked atoms with any ligands that hung on them, less any that have broken away. Their moment is that within the PAW spheres, which hold only part of it. Rows are left out where a bonded atom had swung too far from the leading one to be counted.", "columns": ["fs", "rise_Å", "kinetic_energy_eV", "the_cell's_potential_energy_eV", "pull_back_eV_per_Å", "moment_μB"], "rows": [[11.8, 0.51, 17.52, 1.62, 5.56, 0.0], [25.3, 1.04, 14.35, 3.66, 6.06, 0.0], [38.8, 1.52, 11.27, 5.63, 6.71, 0.0], [55.3, 2.03, 7.99, 7.78, 5.88, 0.0], [74.8, 2.52, 5.25, 9.73, 5.37, 0.0], [98.8, 3.0, 3.24, 10.93, 2.2, 0.0], [130.3, 3.52, 2.43, 11.83, 0.83, 0.0], [161.8, 4.01, 2.4, 11.98, 1.15, 0.0], [196.3, 4.51, 1.67, 13.21, 3.28, 0.0], [347.8, 6.01, 0.72, 13.06, 0.81, 0.0], [442.15, 7.21, 0.96, 12.52, -0.63, 0.0]], "hardest_pull_eV_per_Å": 6.74, "at_a_rise_of_Å": 1.57, "as_HfFO(OH)_comes_clear": {"angle_from_the_normal_deg": 42, "kinetic_energy_of_its_sideways_motion_eV": 0.78, "kinetic_energy_of_its_rotation_and_vibration_eV": 0.74, "kinetic_energy_of_the_slab_eV": 5.69, "largest_move_of_an_atom_of_the_slab_Å": 3.04}}, "tests_of_the_method": {"The frozen removal energy in r²SCAN on a shifted 2×2 mesh": {"eV": 24.9, "difference_eV": 0.03, "difference_%": 0.1}, "The frozen removal energy in r²SCAN with harder or semicore PAW files at 600 eV": {"eV": 24.65, "difference_eV": -0.21, "difference_%": -0.9}}, "structure": {"about": "In Å, with atoms counted from 0.", "cell": [[10.179, 0.0, 0.0], [0.0, 10.368, 0.0], [0.0, 0.0, 27.0]], "symbols": ["H", "H", "H", "H", "H", "H", "H", "H", "N", "N", "N", "N", "O", "O", "O", "O", "H", "H", "H", "H", "O", "O", "O", "O", "Hf", "Hf", "Hf", "Hf", "Hf", "Hf", "Hf", "Hf", "O", "O", "O", "O", "O", "O", "O", "O", "O", "O", "O", "O", "Hf", "Hf", "Hf", "Hf", "O", "O", "O", "O", "O", "O", "O", "O", "Hf", "Hf", "Hf", "Hf", "O", "O", "O", "O", "O", "O", "O", "O", "Hf", "Hf", "Hf", "Hf", "O", "O", "H", "O", "O", "N", "N", "H", "H", "H", "F", "O", "O", "O", "O", "Hf", "Hf", "Hf", "Hf", "O", "O", "O", "O", "O", "O", "O", "O", "Hf", "Hf", "Hf", "Hf", "O", "O", "O", "O", "O", "O", "O", "O", "Hf", "Hf", "Hf", "Hf", "O", "O", "O", "O", "N", "N", "H", "H", "H", "H", "H", "H", "H", "H", "H"], "positions": [[9.374, 1.047, 2.0], [4.287, 6.232, 2.0], [9.374, 6.232, 2.001], [4.284, 1.05, 2.001], [3.101, 7.232, 2.486], [8.188, 2.046, 2.488], [8.187, 7.23, 2.488], [3.098, 2.048, 2.49], [3.769, 6.544, 2.813], [8.857, 1.359, 2.814], [8.856, 6.543, 2.814], [3.767, 1.36, 2.815], [9.518, 9.146, 3.258], [4.428, 9.146, 3.258], [4.429, 3.962, 3.258], [9.518, 3.962, 3.258], [0.519, 5.203, 3.366], [5.608, 0.019, 3.366], [0.518, 0.019, 3.366], [5.607, 5.203, 3.37], [1.146, 5.924, 3.638], [1.145, 0.739, 3.639], [6.234, 0.739, 3.64], [6.234, 5.924, 3.642], [2.993, 4.974, 4.156], [8.082, 4.974, 4.157], [8.082, 10.158, 4.157], [2.992, 10.158, 4.157], [10.161, 2.412, 4.382], [5.071, 7.597, 4.382], [5.071, 2.412, 4.382], [10.16, 7.596, 4.382], [1.775, 3.385, 4.637], [1.775, 8.568, 4.637], [6.864, 8.569, 4.637], [6.864, 3.384, 4.637], [3.574, 6.424, 5.47], [8.664, 1.239, 5.47], [8.663, 6.423, 5.471], [3.574, 1.24, 5.471], [4.03, 9.082, 5.783], [4.028, 3.897, 5.783], [5.879, 1.68, 6.302], [0.786, 6.874, 6.311], [7.542, 2.783, 6.643], [2.459, 7.961, 6.651], [4.7, 5.418, 7.105], [9.805, 0.215, 7.094], [6.39, 4.286, 7.367], [6.397, 9.477, 7.371], [3.137, 6.532, 8.041], [8.229, 1.335, 8.027], [8.7, 9.032, 8.329], [3.625, 3.863, 8.382], [0.353, 0.857, 8.97], [0.35, 6.043, 8.969], [2.052, 4.947, 9.27], [2.056, 10.128, 9.274], [4.289, 2.389, 9.729], [9.332, 7.544, 9.682], [5.959, 3.529, 10.064], [5.984, 8.704, 10.046], [2.763, 6.417, 10.598], [2.734, 1.24, 10.61], [8.314, 9.088, 10.929], [3.159, 3.932, 11.041], [5.096, 6.909, 11.608], [5.037, 1.733, 11.642], [6.671, 2.908, 11.994], [6.685, 8.127, 11.965], [9.061, 0.115, 12.301], [3.849, 5.484, 12.26], [5.535, 4.394, 12.713], [5.523, 9.575, 12.673], [6.707, 5.77, 13.174], [2.709, 6.903, 13.17], [7.34, 1.217, 13.152], [9.805, 11.07, 14.463], [3.141, 4.37, 14.196], [10.762, 11.425, 14.378], [9.233, 11.7, 15.02], [9.845, 10.17, 14.938], [8.037, 9.003, 13.419], [-1.058, 9.079, 5.771], [-1.058, 3.895, 5.772], [0.786, 1.691, 6.311], [-4.301, 6.865, 6.3], [2.459, 2.774, 6.653], [-2.638, 7.969, 6.647], [-0.378, 5.404, 7.096], [4.706, 0.232, 7.112], [1.338, 4.308, 7.345], [1.343, 9.497, 7.341], [-1.951, 6.524, 8.025], [3.138, 1.347, 8.047], [3.631, 9.049, 8.374], [-1.489, 3.842, 8.329], [-4.71, 0.927, 8.967], [-4.708, 6.113, 8.95], [-3.03, 4.966, 9.263], [-3.01, 10.163, 9.277], [-0.853, 2.345, 9.676], [4.299, 7.58, 9.717], [0.878, 3.441, 9.948], [0.902, 8.6, 9.926], [-2.327, 6.387, 10.596], [-2.338, 1.227, 10.611], [3.176, 9.116, 11.022], [-1.882, 3.881, 10.922], [-0.066, 6.848, 11.618], [-0.074, 1.672, 11.612], [1.567, 2.791, 11.866], [1.587, 7.933, 11.853], [3.801, 0.296, 12.272], [-1.182, 5.277, 12.208], [0.542, 4.288, 12.669], [0.604, 9.456, 12.614], [-2.759, 6.455, 13.148], [2.6, 1.681, 13.199], [3.303, 9.492, 14.234], [-2.103, 3.839, 13.591], [3.235, 8.469, 14.06], [4.081, 9.64, 14.875], [-2.651, 4.114, 14.402], [3.168, 3.341, 14.133], [3.735, 4.664, 14.969], [6.652, 0.499, 13.117], [-1.414, 3.16, 13.902], [2.181, 4.664, 14.387], [2.441, 9.802, 14.676]], "held_atoms": [0, 1, 2, 3, 4, 5, 6, 7, 8, 9, 10, 11, 12, 13, 14, 15, 16, 17, 18, 19, 20, 21, 22, 23, 24, 25, 26, 27, 28, 29, 30, 31, 32, 33, 34, 35, 36, 37, 38, 39], "kicked_atoms": [70, 77, 79, 80, 81], "direction_of_the_kick": [0, 0, 1], "moves_of_over_0.2_Å_by_the_end_of_the_trial_at_19.27_eV": {"O 48": [-0.09, -0.21, 0.17], "O 55": [0.06, -0.11, 0.17], "Hf 56": [-0.08, -0.29, 0.09], "O 60": [-0.05, -0.08, 0.19], "O 61": [-0.18, 0.1, 0.02], "O 64": [-0.13, -0.19, -0.04], "Hf 70": [2.07, 1.11, 7.29], "Hf 71": [0.13, -0.16, -0.04], "H 74": [1.0, 1.34, 1.07], "O 76": [2.2, -0.87, 6.96], "N 77": [-0.94, -0.21, 1.69], "H 79": [-2.61, 0.12, 1.56], "H 80": [0.21, -0.94, 0.3], "H 81": [-1.47, -0.19, 1.37], "F 82": [3.73, 3.93, 7.52], "O 91": [-0.06, -0.16, 0.1], "Hf 99": [-0.08, -0.15, 0.18], "O 104": [-0.03, -0.12, 0.19], "O 106": [-0.23, 0.09, -0.01], "O 109": [0.02, -0.02, 0.26], "Hf 111": [-0.17, -0.13, 0.19], "Hf 112": [0.11, -0.37, -0.07], "Hf 114": [-0.14, 0.02, 0.21], "O 115": [-0.16, 0.01, 0.15], "O 116": [1.61, 0.98, 6.94], "O 117": [0.18, 0.34, 0.19], "N 120": [-0.04, -0.28, 0.09], "H 121": [0.41, 0.09, 0.45], "H 122": [-0.81, 0.46, 0.19], "H 123": [0.0, -0.31, 0.13], "H 124": [-0.03, 0.0, 0.2], "H 125": [-0.31, 0.14, 0.12], "H 126": [2.29, 0.33, 7.59], "H 127": [0.04, -0.22, 0.0], "H 128": [-0.11, -0.04, -0.21], "H 129": [-0.29, -0.62, -0.34]}}, "run_times": ["r²SCAN relaxation in VASP (130 atoms): 917 s on 32 vCPUs (AMD EPYC).", "single point in VASP (r²SCAN), 9 runs (121 to 130 atoms): 108 to 1,078 s each on 32 vCPUs (AMD EPYC, Intel Xeon).", "single points of a free atom or molecule in VASP, in several spin states (r²SCAN), 5 runs (5 to 9 atoms): 166 to 686 s each on 16 vCPUs (AMD EPYC, Intel Xeon).", "a leg of a r²SCAN trajectory in VASP, 21 runs (130 atoms): 183 to 4,893 s each on 32 vCPUs (AMD EPYC, Intel Xeon).", "single points in VASP (r²SCAN, r²SCAN+rVV10, PBEsol, RPBE), 2 runs (125 to 130 atoms): 241 to 1,029 s each on 32 vCPUs (AMD EPYC).", "single points of a free atom or molecule in VASP, in several spin states (r²SCAN, r²SCAN+rVV10, PBEsol, RPBE) (5 atoms): 807 s on 16 vCPUs (AMD EPYC).", "r²SCAN single point in VASP, with Bader's charges by critic2 (130 atoms): 123 s on 32 vCPUs (AMD EPYC).", "single points in VASP (r²SCAN, HSE06), 2 runs (125 to 130 atoms): 906 to 2,454 s each on 32 vCPUs (AMD EPYC, Intel Xeon).", "single points of a free atom or molecule in VASP, in several spin states (r²SCAN, HSE06) (5 atoms): 647 s on 16 vCPUs (Intel Xeon)."]}